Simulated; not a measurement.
{"formula": "Ta3AlC2", "space_group": "P6_3/mmc", "property": "core-level shift in X-ray photoemission", "of": {"line": "C 1s", "reference": "graphite, in space group 194"}, "method": {"name": "r²SCAN without spin–orbit coupling, with a core electron lifted to the Fermi level on one atom in a supercell of 108 atoms, and the valence electrons relaxed (ΔSCF). Our own script subtracts the reference crystal's result", "program": "VASP 6.6.1", "known_error": "In our tests on 43 lines of metals it missed the measured shifts by 0.3 eV on average, and Pd's and Pt's in intermetallics were about 0.6 too high."}, "notes": ["A positive shift is a higher binding energy than the reference's. The initial-state part is from the level's depth in the ground state, and the screening part is positive where the hole is screened less well than in the reference. Satellites, vibrations and surfaces are left out.", "The level's depth is from the crystal's own cell, and the screening part from two runs of the supercell with the same settings, with the hole and without. There the hole's atom is a species of its own, and the others may have softer PAW files.", "The reference was calculated at its measured structure."], "values": {"binding_energy_from_the_fermi_level_eV": 283.05, "binding_energy_shift_eV": -1.35, "initial_state_part_eV": -0.24, "screening_part_eV": -1.1, "counted_from": "the Fermi level", "reference_counted_from": "the Fermi level"}, "structure": {"cell": {"a": 3.088, "c": 19.189}, "sites": [["Ta", "2a", 0, 0, 0], ["Ta", "4f", "1/3", "2/3", 0.1342], ["Al", "2b", 0, 0, 0.25], ["C", "4f", "1/3", "2/3", 0.5682]], "relaxed_in": "r²SCAN", "starting_structure": "a measured one from the Crystallography Open Database"}, "ground_state": {"method": "r²SCAN", "program": "our DFT code", "energy_above_hull_meV_per_atom": 0, "magnetic_order": "none"}, "run_times": {"this_property": ["VASP, r²SCAN ground state with its core levels, 2 runs: 23 s (4 atoms, 7,290 k-points) and 99 s (12 atoms, 768 k-points) on 16 vCPUs (AMD EPYC).", "VASP, r²SCAN ΔSCF core-level binding energy from a ground state and a core-hole run, 2 runs: 6.3 min (96 atoms, 48 k-points) and 35 min (108 atoms, 32 k-points) on 16 vCPUs (AMD EPYC).", "Together these used 12 vCPU-hours.", "Its runs, timed or not, include those on its reference."]}}